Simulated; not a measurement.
{"formula": "Ti4Ni3Rh2", "space_group": "C2/m", "property": "relaxed structure and formation energy", "method": {"name": "r²SCAN", "program": "dft", "known_error": "On magnetic metals in our tests, it missed measured formation enthalpies by 0.08 eV per atom and volumes by 2% on average. Its competing phases and elements may have used any of our builds. Put on one zero, their energies agreed within 0.13 meV per atom in nine of ten, but about one magnetic run in fifty ended in another state."}, "notes": ["A learned potential took the relaxation's first steps, and DFT finished it. No distortion of lower symmetry was looked for, except any that an order of spins or orbitals brings, so the crystal may be unstable against one.", "The hull is built from a list of measured and predicted phases of these elements, in the same method. Most of those were relaxed by a learned potential and then loosely by DFT, which in a few left the potential's cell as it was.", "In our tests the cohesive energies of 22 transition metals missed by 0.4 eV per atom on average, and a compound carries its elements' errors in proportion.", "The states at the Fermi level are averaged over about 0.1 eV.", "A label such as Ti1 counts that element's sites, in the structure's order.", "The formation energy is relative to ω-Ti (lower in r²SCAN than its usual form), ferromagnetic fcc Ni and fcc Rh.", "Our list of phases has no other structure of this formula, so none was compared."], "caution": "Some of these results are doubtful; see the notes after them.", "values": {"formation_energy_eV_per_atom": -0.515, "energy_above_hull_meV_per_atom": 95, "cohesive_energy_eV_per_atom": 5.36, "band_gap_eV": 0.0, "states_at_fermi_level_per_eV_per_atom": 0.8, "unenhanced_sommerfeld_coefficient_mJ_per_K2_per_mol_of_atoms": 1.9, "density_g_per_cm3": 7.79, "volume_Å3_per_atom": 13.58, "magnetic_order": "ferromagnetic", "kind_of_order_is_decided_in_this_method": false, "net_moment_μB_per_formula_unit": 1.0, "dimensions_of_bonding": 3, "is_polar": false, "nearest_neighbours_Å": {"Ti–Ni": 2.44, "Ti–Rh": 2.55}, "neighbours": {"Ti1": "6 Ni at 2.44 to 2.72 Å, 3 Rh (2 at 2.57 and 1 at 2.81 Å) and 3 Ti (1 at 2.70 and 2 at 2.88 Å) [cuboctahedron]", "Ti2": "4 Rh (2 at 2.55, 1 at 2.68 and 1 at 2.70 Å), 4 Ni (2 at 2.60, 1 at 2.65 and 1 at 2.70 Å) and 4 Ti (2 at 2.85 and 2 at 2.88 Å) [cuboctahedron]", "Ni1": "8 Ti (4 at 2.60, 2 at 2.70 and 2 at 2.72 Å) and 4 Rh at 2.80 Å [cuboctahedron]", "Ni2": "6 Ti at 2.44 to 2.71 Å, 3 Ni (1 at 2.50 and 2 at 2.70 Å) and 3 Rh (1 at 2.74 and 2 at 2.77 Å) [cuboctahedron]", "Rh": "7 Ti at 2.55 to 2.81 Å and 5 Ni (1 at 2.74, 2 at 2.77 and 2 at 2.80 Å) [cuboctahedron]"}, "shortest_distances_of_other_pairs_Å": {"Rh–Rh": 3.85}, "lowest_mixture_of_other_formulas": [{"formula": "TiNi3", "space_group": "P6_3/mmc", "share_of_atoms": 0.444, "formation_energy_eV_per_atom": -0.465, "structure_is_from": "the Materials Project"}, {"formula": "Ti2Rh", "space_group": "I4/mmm", "share_of_atoms": 0.333, "formation_energy_eV_per_atom": -0.667, "structure_is_from": "the Materials Project"}, {"formula": "TiRh", "space_group": "Cmcm", "share_of_atoms": 0.222, "formation_energy_eV_per_atom": -0.814, "structure_is_by_analogy": true}], "energy_above_that_mixture_meV_per_atom": 95}, "structure": {"cell": {"a": 8.081, "b": 3.847, "c": 8.059, "beta": 102.64}, "sites": [["Ti", "4i", 0.0354, 0, 0.3438], ["Ti", "4i", 0.3399, 0, 0.1162], ["Ni", "2a", 0, 0, 0], ["Ni", "4i", 0.3425, 0, 0.4455], ["Rh", "4i", 0.3184, 0, 0.7798]], "relaxed_in": "r²SCAN", "before_relaxation": {"source": "a calculated one from the Alexandria database", "space_group": "C2/m", "cell": {"a": 8.1, "b": 3.904, "c": 8.11, "beta": 102.11}, "sites": [["Ti", "4i", 0.034, 0, 0.343], ["Ti", "4i", 0.34, 0, 0.1164], ["Ni", "2a", 0, 0, 0], ["Ni", "4i", 0.3427, 0, 0.4467], ["Rh", "4i", 0.318, 0, 0.7813]]}}, "notes_on_the_results": {"notes": ["The magnetic order is undecided, since the lowest states are too close to rank with confidence. DFT often gives a metal weak moments that the real one lacks, so this one's may not be real."]}, "run_times": {"relaxation_and_ground_state": ["The learned potential PET-OMat, first guess at the structure, which DFT may not use (9 atoms): 8 s on 4 vCPUs (Intel Xeon).", "r²SCAN single point, 2 runs (9 atoms): 10 s (288 k-points, light settings) and 14 s (72 k-points, spin-polarised) on 4 vCPUs (Intel Xeon).", "r²SCAN single point, 18 runs (spin-polarised): from 8 s (9 atoms, 300 k-points, light settings) to 90 s (18 atoms, 150 k-points, light settings) on 16 vCPUs, summing to 8.6 min.", "r²SCAN relaxation, 2 runs (spin-polarised): 40 s (9 atoms, 300 k-points, 7 steps) and 62 s (18 atoms, 392 k-points, 4 steps) on 16 vCPUs (Intel Xeon).", "r²SCAN single point with band energies (9 atoms, 784 k-points, bands at 533 k-points, spin-polarised): 34 s on 16 vCPUs (AMD EPYC).", "Together these used 2.9 vCPU-hours."]}}